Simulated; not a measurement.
{"material": "amorphous SiO₂/largely crystalline HfO₂ with an oxide layer of Y, at 3.6×10¹⁴ cations/cm²", "family": "thinner and thicker dipole layers between amorphous silica and largely crystalline hafnia", "design": {"dopant": "Y", "codopant": null, "share": 50, "cations": 4}, "added_cations_1e14_per_cm2": {"Y": 3.63}, "method": "Learned potentials made this structure. NEP89 quenched the two films, and PET-MAD relaxed them, and then, with every mass set to 25 u, melted the middle of the stack at 5000 K, held it at 3200 K for 4.5 ps, cooled it to 1400 K in 9 ps and then to 100 K, and relaxed it. r²SCAN at 500 eV (PAW, Γ point, dipole correction) then relaxed it for up to 12 steps, towards 0.12 eV/Å. Atoms tagged 0 stayed where the potentials put them, and those tagged 2 moved as one body. The undoped stacks' and crystalline oxides' values were calculated beforehand in the DFT code, with the same PAW files. A threshold shift is the vacuum step of a blank, which is the same stack with a layer of HfO₂, less this stack's. The blank's layer has as many cations as this one. What HSE06 adds to the blank is taken from a blank with eight. No cell was tested for whether bonds still join the silica to the hafnia.", "check_against_measurements": "At this dose the method failed its check. With La, Al and Y, mean shifts from the blank were 0.165 V off, where predicting no shift gives 0.166, though the three came out in the measured order. From the stack with no layer, which wasn't the check's zero, they were 0.05 V off. The measured values were interpolated or scaled from other doses, and the other elements and quantities are unchecked at this one. Measured with Y alone, in other stacks: −0.14 V for 0.1 nm of its oxide, and −0.22 V for 0.7 nm (Zheng et al., IEEE Transactions on Electron Devices, 2022).", "limits": "There is no silicon channel, gate metal or fixed charge, and the layer was put at the interface by hand. The potentials have no explicit long-range electrostatics. PET-MAD's energies favour large dipoles more than r²SCAN's do, so it probably exaggerates differences between layers. The slab's free faces can set its gap. The melt's height is fixed by an assumed volume for each oxide, which the added thickness mostly repeats.", "note": "This is one small glass. Its step scatters from glass to glass by 0.6 to 1.2 V, depending on the layer, so only the mean of many is a prediction. A state's shares are as the DFT code divides it among the atoms, and another division would give other shares.", "zero_of_the_shifts": "The blank only adds HfO₂ to HfO₂, which should shift nothing, yet its vacuum step lies 0.21 ± 0.05 V from that of the stack with no layer, for an unknown cause. So the zero of these shifts is unsure by about that much, and those from the blank were mostly more negative than the measured ones. This layer's mean shift is negative from the blank and positive from the stack with no layer, so the calculation doesn't show which way it moves a threshold.", "threshold_shift_of_all_cells_V": {"mean": -0.165, "standard_error": 0.071, "cells": 128, "mean_from_the_stack_with_no_layer": 0.048}, "r2SCAN": {"vacuum_step_hafnia_less_silica_eV": -1.708, "slab_gap_eV": 4.117, "highest_filled_state_shares": {"Si": 0.03, "O": 0.95, "Hf": 0.0, "Y": 0.01}, "lowest_empty_state_shares": {"Si": 0.0, "O": 0.39, "Hf": 0.61, "Y": 0.0}, "threshold_shift_V": 0.264, "largest_force_left_eV_per_angstrom": 0.085, "dopants": {"Y": {"effective_coordination_number": 4.86, "oxygen_bond_angstrom": 2.248, "share_of_its_oxygens_on_Si": 0.72, "share_of_its_oxygens_on_Hf": 0.44}}, "Si_O_Si_bridges": 38, "oxygens_on_one_Si": 21, "O_O_bonds": 0}, "structure_from_the_learned_potentials": {"cell_angstrom": [10.5, 10.5, 28.0], "elements": "Si O O O O O O Si O Si O O Si O Si Si O O O O O O O Si O Si Si Si O Si O O Si O Si O O O Si Si O O O O O O Si Si O O O O O O Si Si O O O O O Si Si O O O O Si O Si O Si Hf O O Hf O O Hf Hf Hf O O Hf O O Hf O O O O O O Hf Hf O O Hf O O O O O O O O Hf O O Hf O O Hf Hf O O Hf O O O O O O Hf O Hf O O O Hf O O O Hf Hf Hf Hf O O O O O Hf Hf Y Y O O Y O O O Y O", "tags": "1110101010101110100110010101011000111110100101100001110011010011010000012111122211122211212122121112111211122212212212112221211112122121212122221111111111", "positions_angstrom": [[6.478, 3.666, 11.643], [1.589, 8.628, 9.669], [6.079, 5.147, 12.424], [4.388, 4.452, 6.27], [4.128, 6.321, 13.496], [7.135, 4.186, 6.203], [9.795, 2.335, 11.558], [8.097, 5.47, 6.578], [5.138, 3.301, 10.871], [2.338, 1.19, 6.014], [6.431, 1.162, 10.008], [5.652, 2.505, 7.647], [5.945, 7.646, 9.81], [7.212, 6.6, 10.023], [10.464, 6.044, 15.265], [0.326, 8.301, 8.639], [8.218, 0.125, 11.633], [5.387, 7.601, 8.248], [7.51, 8.94, 7.181], [5.624, 0.032, 12.299], [8.978, 5.403, 15.642], [2.685, 3.723, 7.982], [7.8, 0.941, 7.772], [3.62, 3.531, 16.811], [9.202, 10.196, 5.626], [3.498, 3.177, 11.244], [0.176, 9.542, 5.957], [4.652, 5.953, 12.01], [9.549, 5.746, 5.878], [0.361, 3.34, 10.822], [10.016, 7.62, 15.341], [5.148, 8.707, 5.986], [6.307, 1.23, 8.419], [0.181, 9.492, 7.571], [1.339, 9.32, 11.146], [6.94, 2.63, 12.772], [9.616, 8.008, 9.656], [4.844, 7.092, 10.891], [7.35, 5.142, 9.29], [5.132, 10.328, 6.242], [3.803, 4.325, 15.394], [1.743, 5.409, 6.042], [5.978, 4.854, 8.484], [4.721, 2.325, 16.965], [0.517, 6.892, 7.849], [3.26, 2.117, 9.975], [6.794, 9.184, 15.585], [0.481, 6.482, 6.275], [0.49, 7.967, 5.489], [2.345, 2.781, 5.557], [3.814, 0.568, 5.697], [6.492, 9.069, 10.294], [0.701, 8.254, 12.237], [1.023, 5.697, 16.462], [2.765, 4.144, 6.412], [6.256, 7.944, 6.917], [7.574, 4.08, 10.496], [4.738, 0.265, 18.388], [8.501, 5.274, 8.154], [10.326, 4.862, 10.801], [6.557, 0.323, 5.579], [7.849, 10.387, 6.51], [6.705, 10.474, 11.103], [0.26, 0.014, 10.899], [1.267, 0.123, 5.385], [0.806, 2.703, 9.39], [5.297, 0.058, 7.868], [2.272, 2.344, 8.728], [1.971, 1.234, 7.598], [5.749, 4.013, 7.093], [7.004, 6.656, 6.298], [9.721, 0.74, 11.922], [10.005, 2.238, 22.18], [3.669, 2.49, 12.749], [6.942, 3.82, 18.759], [8.475, 7.1, 17.082], [2.035, 0.586, 18.972], [3.607, 3.986, 22.607], [2.164, 7.485, 21.085], [4.755, 5.735, 22.173], [3.716, 0.314, 16.429], [6.96, 7.661, 15.095], [4.68, 7.557, 18.377], [10.003, 5.737, 22.189], [6.005, 5.736, 20.588], [6.047, 0.484, 22.554], [0.912, 2.198, 18.455], [9.679, 2.567, 17.335], [8.855, 7.488, 22.615], [4.89, 1.153, 14.743], [8.858, 0.494, 22.615], [10.052, 0.482, 18.905], [8.856, 3.986, 22.61], [4.754, 9.232, 22.178], [0.962, 9.341, 18.348], [0.754, 9.23, 20.603], [7.276, 0.426, 18.953], [8.139, 3.955, 16.992], [10.028, 7.796, 18.108], [0.798, 3.988, 22.553], [7.229, 7.408, 18.904], [6.71, 5.742, 16.948], [7.288, 1.866, 16.817], [3.282, 9.234, 20.791], [9.204, 5.378, 18.109], [2.384, 9.463, 16.942], [0.682, 5.942, 18.451], [8.534, 2.238, 20.791], [0.798, 0.487, 22.553], [7.42, 7.487, 21.081], [7.657, 9.155, 17.049], [3.606, 7.485, 22.606], [10.005, 9.236, 22.19], [5.538, 5.831, 18.575], [8.533, 9.239, 20.804], [3.279, 5.735, 20.79], [6.685, 1.835, 14.6], [0.761, 2.236, 20.598], [4.088, 4.565, 17.994], [5.31, 9.444, 16.251], [0.753, 5.74, 20.601], [3.285, 2.234, 20.796], [6.048, 3.992, 22.553], [5.972, 1.933, 18.489], [3.607, 0.483, 22.609], [5.896, 9.089, 18.46], [10.361, 10.162, 16.53], [3.487, 4.904, 11.547], [1.497, 4.061, 18.962], [7.421, 0.488, 21.087], [1.868, 7.502, 18.988], [8.532, 5.738, 20.8], [6.046, 7.482, 22.549], [8.844, 0.555, 17.41], [7.418, 3.988, 21.081], [3.817, 0.524, 13.007], [4.753, 2.235, 22.186], [7.442, 10.447, 14.832], [6.007, 2.242, 20.603], [0.56, 5.569, 13.847], [0.797, 7.487, 22.563], [6.008, 9.231, 20.596], [2.169, 3.985, 21.081], [2.17, 0.484, 21.082], [2.46, 4.601, 13.612], [0.663, 9.486, 14.611], [2.689, 9.958, 11.777], [6.935, 3.754, 15.254], [5.883, 5.633, 14.853], [1.758, 3.35, 11.702], [2.708, 10.451, 14.591], [10.134, 0.416, 13.442], [9.79, 6.803, 11.327], [2.305, 2.519, 16.881]]}, "structure_after_r2SCAN": {"cell_angstrom": [10.5, 10.5, 28.0], "elements": "Si O O O O O O Si O Si O O Si O Si Si O O O O O O O Si O Si Si Si O Si O O Si O Si O O O Si Si O O O O O O Si Si O O O O O O Si Si O O O O O Si Si O O O O Si O Si O Si Hf O O Hf O O Hf Hf Hf O O Hf O O Hf O O O O O O Hf Hf O O Hf O O O O O O O O Hf O O Hf O O Hf Hf O O Hf O O O O O O Hf O Hf O O O Hf O O O Hf Hf Hf Hf O O O O O Hf Hf Y Y O O Y O O O Y O", "tags": "1110101010101110100110010101011000111110100101100001110011010011010000012111122211122211212122121112111211122212212212112221211112122121212122221111111111", "positions_angstrom": [[6.439, 3.682, 11.506], [1.65, 8.62, 9.586], [5.995, 5.144, 12.299], [4.388, 4.452, 6.27], [4.039, 6.308, 13.387], [7.135, 4.186, 6.203], [9.787, 2.338, 11.505], [8.097, 5.47, 6.578], [5.1, 3.353, 10.721], [2.338, 1.19, 6.014], [6.44, 1.184, 10.006], [5.652, 2.505, 7.647], [5.935, 7.671, 9.795], [7.187, 6.628, 10.004], [10.402, 5.975, 14.923], [0.326, 8.301, 8.639], [8.305, 0.092, 11.531], [5.387, 7.601, 8.248], [7.51, 8.94, 7.181], [5.765, 0.104, 12.335], [8.958, 5.274, 15.29], [2.685, 3.723, 7.982], [7.8, 0.941, 7.772], [3.556, 3.455, 16.566], [9.202, 10.196, 5.626], [3.481, 3.207, 11.163], [0.176, 9.542, 5.957], [4.572, 5.969, 11.9], [9.549, 5.746, 5.878], [0.347, 3.339, 10.767], [9.951, 7.533, 15.081], [5.148, 8.707, 5.986], [6.307, 1.23, 8.419], [0.181, 9.492, 7.571], [1.451, 9.361, 11.031], [6.927, 2.616, 12.571], [9.682, 8.006, 9.727], [4.793, 7.14, 10.838], [7.35, 5.182, 9.269], [5.132, 10.328, 6.242], [3.842, 4.241, 15.17], [1.743, 5.409, 6.042], [5.978, 4.854, 8.484], [4.571, 2.205, 16.835], [0.517, 6.892, 7.849], [3.243, 2.08, 9.968], [6.779, 9.05, 15.277], [0.481, 6.482, 6.275], [0.49, 7.967, 5.489], [2.345, 2.781, 5.557], [3.814, 0.568, 5.697], [6.466, 9.094, 10.292], [0.865, 8.335, 12.192], [1.033, 5.562, 16.039], [2.765, 4.144, 6.412], [6.256, 7.944, 6.917], [7.592, 4.105, 10.446], [4.77, 0.105, 18.1], [8.501, 5.274, 8.154], [10.321, 4.853, 10.7], [6.557, 0.323, 5.579], [7.849, 10.387, 6.51], [6.773, 10.49, 11.067], [0.366, 0.058, 10.818], [1.267, 0.123, 5.385], [0.797, 2.695, 9.35], [5.297, 0.058, 7.868], [2.272, 2.344, 8.728], [1.971, 1.234, 7.598], [5.749, 4.013, 7.093], [7.004, 6.656, 6.298], [9.788, 0.74, 11.831], [10.009, 2.112, 21.84], [3.712, 2.542, 12.667], [6.949, 3.695, 18.441], [8.477, 6.979, 16.77], [2.059, 0.483, 18.574], [3.611, 3.86, 22.267], [2.168, 7.359, 20.745], [4.759, 5.608, 21.833], [3.707, 0.182, 16.212], [6.938, 7.538, 14.759], [4.692, 7.431, 18.048], [10.007, 5.611, 21.848], [6.009, 5.61, 20.248], [6.051, 0.358, 22.214], [0.882, 2.077, 18.107], [9.65, 2.417, 16.989], [8.859, 7.362, 22.275], [4.894, 1.118, 14.636], [8.862, 0.368, 22.275], [10.045, 0.366, 18.591], [8.86, 3.859, 22.27], [4.758, 9.106, 21.838], [0.939, 9.204, 18.008], [0.758, 9.104, 20.263], [7.292, 0.292, 18.631], [8.13, 3.829, 16.669], [10.033, 7.638, 17.819], [0.802, 3.862, 22.213], [7.238, 7.282, 18.6], [6.735, 5.632, 16.662], [7.236, 1.735, 16.511], [3.286, 9.108, 20.451], [9.242, 5.238, 17.753], [2.336, 9.293, 16.567], [0.704, 5.808, 18.095], [8.538, 2.112, 20.451], [0.802, 0.361, 22.213], [7.424, 7.361, 20.741], [7.637, 9.0, 16.744], [3.61, 7.359, 22.266], [10.01, 9.11, 21.85], [5.537, 5.712, 18.264], [8.537, 9.113, 20.464], [3.283, 5.609, 20.45], [6.693, 1.693, 14.325], [0.765, 2.11, 20.258], [4.04, 4.5, 17.733], [5.295, 9.305, 15.943], [0.757, 5.614, 20.261], [3.289, 2.108, 20.456], [6.052, 3.866, 22.213], [5.976, 1.808, 18.177], [3.611, 0.357, 22.269], [5.92, 8.946, 18.133], [10.328, 9.975, 16.276], [3.414, 4.926, 11.414], [1.488, 3.935, 18.631], [7.425, 0.362, 20.747], [1.877, 7.367, 18.638], [8.536, 5.612, 20.46], [6.05, 7.356, 22.209], [8.823, 0.432, 17.098], [7.422, 3.862, 20.741], [3.864, 0.566, 12.849], [4.758, 2.109, 21.846], [7.474, 10.321, 14.588], [6.012, 2.116, 20.263], [0.472, 5.648, 13.448], [0.801, 7.361, 22.223], [6.012, 9.105, 20.256], [2.173, 3.859, 20.74], [2.174, 0.358, 20.742], [2.403, 4.604, 13.516], [0.756, 9.391, 14.389], [2.84, 10.0, 11.557], [6.902, 3.63, 15.001], [5.827, 5.513, 14.631], [1.739, 3.336, 11.663], [2.728, 10.449, 14.353], [10.193, 0.415, 13.352], [9.96, 6.766, 11.398], [2.195, 2.517, 16.52]]}, "run_times": ["melt and quench of 2 cells with the learned potential PET-MAD, 64 runs (154 atoms): 2,004 to 4,438 s each on 4 vCPUs (AMD EPYC, Intel Xeon).", "r²SCAN relaxation, 128 runs (154 atoms): 98 to 738 s each on 16 vCPUs (AMD EPYC, Intel Xeon).", "HSE06 single point, 4 runs (154 atoms): 364 to 607 s each on 16 vCPUs (AMD EPYC)."]}